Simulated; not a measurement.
{"formula": "Tl2Ba2CaCu2O8", "space_group": "I4/mmm", "property": "relaxed structure and ground state", "method": {"name": "r²SCAN+rVV10", "program": "dft", "spin_orbit_shift_from": {"band gap": "r²SCAN+rVV10+SOC", "formation energy": "r²SCAN+rVV10+SOC"}, "in_general": "The crystal is relaxed with density functional theory in a plane-wave PAW code, using r²SCAN+rVV10, with spin. That is r²SCAN, a meta-GGA functional, with the nonlocal rVV10 term for dispersion forces. DFT starts from a learned potential's guess (PET-MAD or PET-OMat) where that lies near the starting structure, and from the starting structure too where the guess goes far. A few collinear magnetic orders are tried wherever a moment survives, and the relaxation keeps the starting symmetry unless such an order lowers it. All this is at 0 K, for perfectly ordered crystals, without zero-point energy, spin–orbit coupling or a Hubbard U.", "caveats": ["r²SCAN binds monovalent Cu in oxides too weakly against divalent Cu and the metal, by about 0.1 eV for each Cu atom in our test against measurement. So it makes Cu₂O unstable against CuO and Cu, though the real one is stable.", "The ground state's runs didn't search the filling of the open d or f shell, so a state of lower energy, perhaps with a gap, may have been missed."]}, "notes": ["r²SCAN binds monovalent Cu in oxides too weakly against divalent Cu and the metal, by about 0.1 eV for each Cu atom in our test against measurement. So it makes Cu₂O unstable against CuO and Cu, though the real one is stable."], "values": {"volume_Å3_per_atom": 14.55, "density_g_per_cm3": 7.45, "formation_energy_eV_per_atom": -1.769, "cohesive_energy_eV_per_atom": 4.6, "band_gap_eV": 0.0, "formation_energy_with_spin_orbit_eV_per_atom": -1.76, "band_gap_with_spin_orbit_eV": 0.0, "magnetic_order": "antiferromagnetic", "net_spin_moment_μB_per_formula_unit": 0.0, "largest_atomic_spin_moment_μB": 0.42}, "structure": {"cell": {"a": 3.829, "c": 29.78}, "sites": [["Tl", "4e", 0, 0, 0.288], ["Ba", "4e", 0, 0, 0.1169], ["Ca", "2a", 0, 0, 0], ["Cu", "4e", 0, 0, 0.4496], ["O", "4e", 0, 0, 0.2191], ["O", "4e", 0, 0, 0.3551], ["O", "8g", 0, 0.5, 0.0519]], "relaxed_in": "r²SCAN+rVV10", "starting_structure": "a calculated one from the Materials Project", "before_relaxation": {"space_group": "I4/mmm", "cell": {"a": 3.889, "c": 30.404}, "sites": [["Tl", "4e", 0, 0, 0.2877], ["Ba", "4e", 0, 0, 0.1172], ["Ca", "2a", 0, 0, 0], ["Cu", "4e", 0, 0, 0.4494], ["O", "4e", 0, 0, 0.2193], ["O", "4e", 0, 0, 0.3544], ["O", "8g", 0, 0.5, 0.0521]]}}, "notes_on_the_results": {"notes": ["Relaxed Tl₂Ba₂CaCu₂O₈: space group I4/mmm, 15 atoms in the primitive cell, 14.55 Å³ per atom, 7.45 g/cm³", "Neighbours: Tl has 6 O (1 at 2.00, 1 at 2.05 and 4 at 2.72 Å, the nearest two 180° apart). Ba has 9 O (4 at 2.72, 4 at 2.83 and 1 at 3.04 Å). Ca has 8 O at 2.46 Å [CaO₈ cube]. Cu has 5 O (4 at 1.91 and 1 at 2.81 Å) [CuO₄ square]. O1 has 5 Tl (1 at 2.05 and 4 at 2.72 Å) and 1 Ba at 3.04 Å. O2 has 1 Tl at 2.00 Å, 1 Cu at 2.81 Å and 4 Ba at 2.83 Å. O3 has 2 Cu at 1.91 Å (177° apart), 2 Ca at 2.46 Å and 2 Ba at 2.72 Å. The shortest Cu–Cu distance is 3.00 Å, Ca–Cu 3.10 Å, Ba–Cu 3.35 Å, Ba–Ca 3.48 Å, Tl–Tl 3.53 Å, Ba–Ba 3.83 Å, Ca–Ca 3.83 Å and Tl–Ba 3.92 Å.", "Formation energy: −1.769 eV per atom, from hcp Tl (space group P6_3/mmc), bcc Ba (space group Im-3m), fcc Ca (space group Fm-3m), fcc Cu (space group Fm-3m) and O₂ molecules.", "Magnetism: antiferromagnetic, with no net moment. Spins are opposed in all of the Cu–Cu pairs at 3.00 Å and in all at 3.83 Å. The pairs that O bridges at over 140° are Cu–O–Cu at 3.83 Å (177°), all opposed. The moments within atomic spheres, whose radii are about 0.4 of each atom's shortest bond and so grow with it, are Cu ±0.42 μB.", "This is the lowest state found from ten collinear starts. On the structure relaxed from parallel spins, rougher runs with fewer k-points give the states these energies in meV per Cu, by the share of Cu–Cu pairs that are opposed: this order (all at 3.01 Å, all at 3.82 Å and half at 12.21 Å), −47; none at 3.01 Å, all at 3.82 Å and half at 12.21 Å, −43; all at 3.01 Å, none at 3.82 Å and none at 12.21 Å (0.2 μB on Cu), −6.7; none at 3.01 Å, none at 3.82 Å and all at 12.21 Å (0.2 μB on Cu), −4.4; no moments, 0. With each relaxed and with the full k-points, this state lies 31 meV per Cu below the state without moments.", "Band gap (r²SCAN+rVV10): none, so it is a metal. The density of states at the Fermi level, averaged over about 0.1 eV, is 0.10 per eV per atom.", "In r²SCAN+rVV10 it is a metal with spin–orbit coupling and without it. The coupling hardly changes the density of states at the Fermi level.", "Spin moments in μB with the coupling (and without it, on the same k-mesh), given without their signs, and started from the ground state's own along c: Cu 0.43 (0.43). Orbital moments aren't counted.", "In r²SCAN+rVV10 the coupling raises the formation energy by 0.009 eV per atom, to −1.760."]}, "run_times": {"this_calculation": ["r²SCAN+rVV10 single point, 7 runs (15 atoms): from 12 s (81 k-points, light settings) to 28 s (81 k-points, spin-polarised, light settings) on 4 vCPUs (Intel Xeon), summing to 2.1 min.", "r²SCAN+rVV10 single point, 8 runs: from 6 s (15 atoms, 400 k-points) to 25 s (30 atoms, 196 k-points, spin-polarised) on 16 vCPUs, summing to 1.9 min.", "r²SCAN+rVV10 relaxation, 5 runs (spin-polarised): from 18 s (15 atoms, 200 k-points, 7 steps) to 85 s (30 atoms, 96 k-points, 6 steps) on 16 vCPUs, summing to 3.3 min.", "r²SCAN+rVV10 relaxation (30 atoms, 96 k-points, spin-polarised, 8 steps): 20 min on 32 vCPUs (Intel Xeon).", "r²SCAN+rVV10 single point, 2 runs (30 atoms, 196 k-points, spin-polarised): 4.1 to 4.3 min each on 32 vCPUs (Intel Xeon).", "r²SCAN+rVV10 single point with band energies (30 atoms, 196 k-points, bands at 123 k-points, spin-polarised): 88 s on 16 vCPUs (Intel Xeon).", "r²SCAN+rVV10 single point with density of states (30 atoms, 60 k-points, 480-point k-mesh for the density of states, spin-polarised): 38 s on 16 vCPUs (AMD EPYC).", "r²SCAN+rVV10+SOC single point with density of states (30 atoms, 60 k-points, 480-point k-mesh for the density of states): 11 min on 16 vCPUs (AMD EPYC).", "Together these used 20 vCPU-hours."]}}